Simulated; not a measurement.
{"formula": "BaMg5Bi4", "space_group": "P-3m1", "property": "point defect", "of": {"defect": "Li on Mg's site", "site": ["Mg", "1b", 0, 0, 0.5]}, "method": {"name": "r²SCAN+rVV10 supercell at one k-point, searched from several starting structures in PBEsol, corrected for its size, and set against HSE06's band edges", "program": "VASP 6.6.1, with our DFT code for the band edges and the permittivity, and pydefect 0.10.1 for the correction", "known_error": "Twenty-four acceptors' levels were 0.26 eV from measured ones on average, and mostly too deep; formation energies were 0.5 eV off for Schottky and Frenkel pairs, nearly all in halides, and a like calculation of neutral oxygen vacancies was 0.8 eV off."}, "notes": ["Only the nearest neighbours are listed, so longer bonds may be left out.", "The remaining notes are on the crystal's structure and ground state.", "Without spin–orbit coupling, the gap in r²SCAN+rVV10 of a compound of Pb, Bi or Po can be far wider than the real one, as it is in PbTe and Bi₂Te₃.", "With spin–orbit coupling a gap in r²SCAN+rVV10 is usually too narrow, so it needn't be nearer the real one than the gap without."], "values": {"host_band_gap_eV": 0.59, "stable_charges": [0, -1], "transition_levels": [{"charges": "0/-1", "above_valence_band_eV": 0.01, "below_conduction_band_eV": 0.58, "kind": "shallow acceptor"}], "formation_energy_with_fermi_level_at_valence_band_top_eV": {"0": 0.42, "-1": 0.43}, "formation_energy_with_fermi_level_in_mid_gap_eV": 0.14, "growth_for_these_energies": {"favours_the_defect": "most", "chemical_potentials_from_elements_at_0_K_eV": {"Li": -1.06, "Mg": -0.52}, "in_equilibrium_with": ["the phases into which the crystal would decompose, in its place", "elemental Bi", "solid Mg₃Bi₂ from the Materials Project", "solid LiMgBi from the Materials Project"]}}, "structure": {"cell": {"a": 4.756, "c": 15.643}, "sites": [["Ba", "1a", 0, 0, 0], ["Mg", "1b", 0, 0, 0.5], ["Mg", "2d", "1/3", "2/3", 0.2048], ["Mg", "2d", "1/3", "2/3", 0.67], ["Bi", "2d", "1/3", "2/3", 0.3962], ["Bi", "2d", "1/3", "2/3", 0.8581]], "relaxed_in": "r²SCAN+rVV10", "starting_structure": "a calculated one, made by putting other elements into a structure from the Materials Project or the Crystallography Open Database and relaxing it with the learned potential PET-OMat"}, "ground_state": {"method": "r²SCAN+rVV10", "program": "our DFT code", "energy_above_hull_meV_per_atom": 7, "magnetic_order": "none"}, "notes_on_the_results": {"notes": ["Charges from +1 to −1 were calculated, in a supercell of 60 atoms whose images lie 9.5 Å apart. There, at one mean-value k-point, away from Γ, VASP relaxed ten defect structures with PBEsol, and then, with r²SCAN+rVV10, the best at each charge that the defect held. A relaxation stops, often at its first step in the second functional, once it is predicted to gain under 4 meV more in the first or 8 meV in the second, and that gain is counted. One that runs out of steps may have up to 50 meV left. The size correction (after Kumagai and Oba) uses a static permittivity of 23 to 24 by axis. Of three sites it is on the one that is lowest at a charge of −1, by 0.16 and 0.34 eV in PBEsol. Its other charges were started only there, and on another site its levels may differ.", "Aligned by the mean electrostatic potential, HSE06's valence-band top lies 0.15 eV below r²SCAN+rVV10's, and its conduction-band bottom 0.02 eV below r²SCAN+rVV10's, whose gap is 0.46 eV with the supercell's settings. Spin–orbit coupling is left out, and may narrow that gap by up to about 1 eV. Unless it is said below, a deep level stays put while those edges move, so its depth changes by that edge's shift.", "The level (0/−1) is shallow: no deeper state of its hole was found by a search that began in PBEsol, and a hydrogen-like model with a calculated band mass of 0.3 free-electron masses binds it by under 0.01 eV.", "At a charge of −1, it has 6 Bi at 3.18 to 3.23 Å and 6 Mg at 3.77 Å, where Mg had 6 Bi at 3.19 Å and 6 Mg at 3.82 Å.", "These energies put the crystal 7 meV per atom above its competing phases of other formulas, which is within the functional's error, so it is taken as level with them, which narrows the chemical potentials' range or fixes them.", "With the Fermi level less than 0.16 eV below the conduction-band bottom its energy is below zero, so it would form until it had pushed the Fermi level back."]}, "run_times": {"this_property": ["Our DFT code, r²SCAN single point, 2 runs (10 atoms): 6 s (36 k-points) and 8 s (144 k-points) on 4 vCPUs (AMD EPYC).", "Our DFT code, r²SCAN single point with band energies (10 atoms, 98 k-points, bands at 76 k-points): 11 s on 16 vCPUs (AMD EPYC).", "Our DFT code, r²SCAN single point with band energies, 3 runs (10 atoms, 98 k-points): from 8 s (bands at 5 k-points) to 12 s (bands at 26 k-points) on 4 vCPUs (AMD EPYC), summing to 31 s.", "Our DFT code, HSE06 single point with band energies (10 atoms, 72 k-points, bands at 1 k-point): 69 s on 16 vCPUs (AMD EPYC).", "Our DFT code, r²SCAN single point with band energies (10 atoms, 72 k-points, bands at 4 k-points): 5 s on 4 vCPUs (AMD EPYC).", "Our DFT code, r²SCAN DFPT Γ-point phonons, permittivity and Born charges with their ground state (10 atoms, 144 k-points, 1,125-point k-mesh for the density and further k-points of its own for the field's response): 2.6 min on 16 vCPUs (AMD EPYC).", "pydefect, finite-size charge corrections, 9 runs: 2 s each on 4 vCPUs (Intel Xeon), summing to 18 s.", "Its runs, timed or not, include those on the perfect crystal, and any on an element, but not those behind its hull of competing phases."]}}